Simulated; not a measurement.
{"formula": "NbV2S6", "space_group": "C2/m", "property": "plasma frequency and Fermi velocity", "method": {"name": "r²SCAN+rVV10", "program": "The DFT code and BoltzTraP2 26.3.1", "known_error": "In our tests on 28 metals, its plasma frequencies missed the measured ones by 13% in the median and were mostly too high, most of all in the magnets Fe and FeSn, at 1.7 and 2.6 times the measured."}, "notes": ["BoltzTraP2 interpolated the bands from 861 irreducible k-points. The sums over the Fermi surface are at 300 K, without spin–orbit coupling. The plasma frequency is Drude's, unscreened. All electrons are taken to have one mean free path λ, which isn't calculated. Correlations that make electrons heavier are left out.", "These are the figures of the magnetic order that is given, and can change much with that order.", "The remaining notes are on the crystal's structure and ground state.", "Without a U, r²SCAN+rVV10 can turn an insulating sulfide or selenide with moments into a metal, as r²SCAN did GaV₄S₈ in our tests, though most such metals had no gap in HSE06 either.", "r²SCAN+rVV10 can give a metal moments that are too large, or that the real one lacks, and can choose the wrong order."], "caution": "The crystal's structure or ground state is in some doubt; see the notes after the results.", "structure": {"cell": {"a": 15.25, "b": 3.324, "c": 7.113, "beta": 108.57}, "sites": [["Nb", "2a", 0, 0, 0], ["V", "4i", 0.3257, 0, 0.6584], ["S", "4i", 0.1689, 0, 0.0959], ["S", "4i", 0.1672, 0, 0.5756], ["S", "4i", 0.4958, 0, 0.7448]], "relaxed_in": "r²SCAN+rVV10", "starting_structure": "a calculated one from the Alexandria database"}, "values": {"plasma_frequency_eV": 1.9, "rms_fermi_velocity_1e5_m_per_s": 2.48, "resistivity_times_mean_free_path_1e-16_ohm_m2": 40.3, "lowest_plasma_frequency_eV": 0.84, "highest_plasma_frequency_eV": 2.61, "resistivity_times_mean_free_path_along_best_axis_1e-16_ohm_m2": 24.5, "resistivity_times_mean_free_path_along_worst_axis_1e-16_ohm_m2": 196, "spin_polarisation_of_current_percent": -23}, "ground_state": {"method": "r²SCAN+rVV10", "program": "dft", "energy_above_hull_meV_per_atom": 56, "magnetic_order": "ferromagnetic", "kind_of_order_is_decided_in_this_method": false}, "notes_on_the_results": {"notes": ["The plasma frequency is 2.61 eV along b, 1.83 at 24° from [101] and 0.84 at 18° from [10−1], with a root mean square of 1.90.", "The resistivity times λ is 24.5 × 10⁻¹⁶ Ω m² along b, 35.0 at 23° from [101] and 196 at 18° from [10−1], with a harmonic mean of 40.3.", "The mean plasma frequency is 1.18 eV for the majority spin and 1.49 eV for the minority spin, which add in squares. In these sums the two spins have 0.34 and 0.09 states per eV and atom, with root-mean-square velocities of 1.72 and 4.33 × 10⁵ m/s. With one relaxation time, the current's spin polarisation is 23%, in favour of the minority spin.", "The remaining notes are on the crystal's structure and ground state.", "The search of magnetic orders also led to another form, with space group P-1 and 19.35 Å³ per atom, which is 10 meV per atom lower, and which the energy above the hull doesn't count.", "The magnetic order is undecided, since the lowest states are too close to rank with confidence."]}, "run_times": {"this_property": ["r²SCAN+rVV10 single point with band energies, 6 runs (9 atoms, 768 k-points, spin-polarised): from 17 s (bands at 320 k-points) to 33 s (bands at 431 k-points) on 16 vCPUs (AMD EPYC), summing to 2.6 min.", "BoltzTraP2, band interpolation and Boltzmann transport, 3 runs (9 atoms, 10 bands): from 3 s (128 irreducible k-points) to 7 s (861 irreducible k-points) on 4 vCPUs (AMD EPYC), summing to 14 s.", "Together these used 43 vCPU-minutes."]}}